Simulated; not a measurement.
{"title": "A matched pair for the selective deposition of Mo: Mo(CO)₆, with BuNH₂ as the inhibitor, on TiN(100) and on Al₂O₃", "precursor": "Mo(CO)₆ [hexacarbonylmolybdenum]", "inhibitor": "BuNH₂ [butylamine]", "co-reactant": "H₂ [hydrogen]", "series": ["Selective deposition: Mo(CO)₆ [hexacarbonylmolybdenum], after each inhibitor, on two surfaces. The first is bare TiN(100), and the second is amorphous Al₂O₃ with 7.2 OH per nm²"], "method": "Plane-wave PAW DFT, on periodic slabs. Learned potentials quenched any glass and proposed the poses and paths, and r²SCAN+rVV10 refined the lowest, so it gives the structures, bond lengths and charges. The other functionals' energies are single points on those structures, with hybrids only where the slab has a gap. A lower pose or path may exist, and only a few sorts of first reaction were searched. On a layer those were up to three sorts at what is left of the surface, and one attack on the inhibitor.", "known_errors": "Such calculations failed our test of whether they predict a measured selectivity. A kinetic rule, which we fixed beforehand, turned their energies into a call of growth on one surface, on the other, or with no selectivity. It was right for 22 of 50 published cases (44%), where always saying “no selectivity” is right for 25. Of the 25 selective cases it got 6 and had 3 backwards, and it called 9 of the other 25 selective. Where all the functionals agreed it was right for 19 of 38. On 24 further cases it got 11, as does that same guess. This tests the slabs, the energies and that rule together, and says nothing of any one energy's accuracy. The simpler comparisons of rates that are given here weren't tested themselves, and neither they nor the methods' agreement should be read as a forecast of whether or where a film grows. Each surface is one small, ideal patch, which is taken to stay as it is. A rate is that of the most reactive site that was found, however scarce, so a face with few such sites can seem as reactive as one with many. Steps, grain boundaries, dirt, later reactions, the precursor's decomposition in the gas and the growth of nuclei are left out, so a ratio of first steps' rates isn't a film's selectivity. This method's transition states missed our check against measurements: r²SCAN+rVV10 put 18 of 19, mostly of small molecules on silicon and metals, lower against the gas than experiments do, and was off by 0.38 eV on average (76% of their mean size, or 3.7 decades in a rate at 250 °C), and rev-vdW-DF2 by 0.30 eV (59%). A second check judged r²SCAN+rVV10's mean errors by pass marks that we fixed beforehand. Its measurements are mostly of small molecules, and its desorptions mostly of weakly bound ones, near 200 K. The 55 free-energy barriers to desorption from metals were 22% off, mostly too high, which passes, but is no better than guessing one value for all (rev-vdW-DF2 was 30% off, mostly too low, and misses). Without Au and Ag r²SCAN+rVV10's error is 32%, which would miss. The 31 on bare oxides and graphite were 18% off, which passes (rev-vdW-DF2 was 29% off, and misses). The 20 prefactors of desorption were 1.5 decades off, mostly too high, which only just passes, but is no better than guessing one value for all. The 16 free-energy barriers to a first reaction on metals were 26% off, mostly too low, which misses (rev-vdW-DF2 was 26% off, mostly too low, and misses). The 14 free-energy barriers to a layer's decomposition on metals were 51% off, mostly too high, which misses, and is no better than guessing one value for all (rev-vdW-DF2 was 50% off, and misses). The worst was four times too high, in a perfect layer that left its fragments no free site, and 3 more layers gave no value. The 10 chances that a precursor reacts at a collision were 4.2 decades off, too high in 8, which misses, and is no better than guessing one value for all (rev-vdW-DF2 was 4.0 decades off, too high in 8, and misses). About half of those references are our estimates from the dose that saturates a face, whereas the calculation is for its best site. The 12 chances that H₂ or CH₄ reacts at a collision with a metal were 1.6 decades off, too high in 12, which passes (rev-vdW-DF2 was 1.0 decades off, too high in 10, and passes). The 43 full layers' densities were 27% off, which misses. On metals the outcome was right for 42 of 43 molecules that react on heating, and 18 of 27 that leave whole, which misses. Another 5 of its slowest cases hadn't ended. No rate was checked for a precursor of Mo, Ru or Hf, on a native oxide, or for any precursor on a layer. The Al₂O₃ slab isn't in its lowest form. The values here count from the slab as it was prepared, unless they say otherwise.", "definitions": "Energies are electronic ones, in eV, with no zero-point term. A binding energy, a top and a reaction energy count from the surface and the molecule apart, and are negative where they lie lower. A reaction's top is its highest saddle, or what stands in for one, and its products may lie higher still. Its barrier is that top above the whole molecule's bound state, as it's given. No barrier was searched between that state and the gas or a path's start, so the desorption barrier is taken as the binding's size. A reaction's values are those of the site where its path was followed, and its product may lie lower at another. A table of the fastest reaction's rates takes each method's own fastest at each temperature. But on a layer each reaction's way in from the gas was followed too, and gives the top where it's the harder step. A layer's loss counts from the intact layer, with any co-reactant apart. It's that of one of the better-held molecules, so a weaker one may go sooner, and the last ones later. A method that has no value for it is given r²SCAN+rVV10's in the fates. Those and the uptakes are a freshly dosed layer's, before any co-reactant. A star marks what is bound to the surface, and ·H a molecule or ligand that has taken up a hydrogen.", "rates": {"about": "Rates are by transition-state theory, from each named method's energies on r²SCAN+rVV10's structures, with a value for each temperature. The spread is the range of the methods' logarithms. rev-vdW-DF2 and optB88-vdW are close kin, so their agreement shows little. Gases are ideal, with their translation, rigid rotation, symmetry number and spin. Calculated vibrations are r²SCAN+rVV10's harmonic ones, of the whole molecule and of the surface's light atoms that it engages. A small imaginary one counts as real, and any under 50 cm⁻¹ is raised to that. Estimated vibrations come from a rule of ours, which turns a gas's rigid motions into soft vibrations and is fitted to calculated ones, so their prefactors are only typical ones. On 919 calculated states, most of them outside that fit, it misses the free energy's thermal part by 12% on average (about 13-fold in a rate at 280 °C), and by far more with bulky ligands, so it's shifted to match a like calculated state where there is one. For a bulky precursor that is bonded or reacting on an insulator's layer, that shift instead comes from fits of ours to how tightly its structure is held, made on about 4,000 calculated states. With each face left out in turn, they miss those states' thermal part by 5% on average (about threefold in a rate at 250 °C). They're less sure in the most crowded states, and at a top that is no saddle. On a conductor's layer the same fits are used, and are less sure, since they were made on insulators. They're corrected there by half of their mean miss on the clean face, for that precursor or else for others. Every site is taken to cover 0.2 nm², to match the calculated one, to ignore its neighbours and to trap each molecule that strikes it while it's empty. Desorption follows from that by detailed balance. “At once” marks a constant over kT/h, about 10¹³ s⁻¹, where this theory fails and no spread is given. A reaction's rate is how fast an unreacted site is converted for good, if that were its only reaction. A product can fall back until its by-product leaves, or until a further step uses it up, which is assumed to take a second. Only the time that a site spends unreacted is counted, so a rate can exceed that step's. A layer's group that leaves as a molecule counts as lost only once it's in the gas. An H atom that splits off an arriving molecule on a metal is assumed not to return. The rate includes the wait for a molecule, so it can't exceed the collisions, and methods that all reach that limit may still differ on the barrier. Tunnelling, other conformers and a weakly bound molecule's free gliding are left out, so the spread isn't the whole error. These are single steps on an ideal face, and not rates of growth.", "celsius": [150, 250, 350], "pressures_Pa": {"inhibitor": 100, "co-reactant": 100}}, "surfaces": {"TiN(100)": {"is": "bare TiN(100)", "work_function_eV": {"r²SCAN+rVV10": 2.79}}, "Al₂O₃": {"is": "amorphous Al₂O₃ with 7.2 OH per nm²", "note": "This is one patch of 1.1 nm² of one glass, whose sites differ from each other and from other patches'.", "slab's_band_edges_from_the_vacuum_eV": {"r²SCAN+rVV10": {"highest_filled": -6.72, "lowest_empty": -2.14}, "HSE06-D3(BJ)": {"highest_filled": -7.6, "lowest_empty": -1.92}}}}, "precursor_on_the_clean_surfaces": {"TiN(100)": {"cell": "1.16 nm², 104 atoms before the gas, 3×3 k-points and 540 eV", "whole_molecule": {"held_by": "2 bonds between its C and the face's Ti and 4 bonds between its O and the face's Ti", "shortest_distances_Å": {"its C to the face's Ti": 2.12, "its O to the face's Ti": 2.11}, "its_most_stretched_bond": "Mo–C, by 9%", "bader_charge_of_the_bound_molecule_e": -1.31, "binding_energy_eV": {"r²SCAN+rVV10": -1.66, "rev-vdW-DF2": -1.1, "optB88-vdW": -1.33, "spread": "0.56 eV (34%)"}, "vibrations": "calculated", "desorption": {"log10_prefactor_per_second_at_250_C": 19.5, "log10_rate_constant_per_second": {"r²SCAN+rVV10": [0.3, 4.0, 6.5], "rev-vdW-DF2": [7.0, 9.4, 11.0], "optB88-vdW": [4.2, 7.2, 9.1], "spread": [6.7, 5.4, 4.5]}}}, "fastest_reaction_by_r²SCAN+rVV10_at_250_C": {"equation": "Mo(CO)₆ → Mo(CO)₅* + CO* (one of its paths)", "doubts": ["Some of these results are doubtful; see the notes after them."], "sort": "scission of its Mo–CO bond", "lengths_at_its_top_Å": {"Mo–C, parting": 2.5}, "bader_charge_of_the_gas's_atoms_at_its_end_e": -1.59, "reaction_energy_eV": {"r²SCAN+rVV10": -2.49, "rev-vdW-DF2": -1.81, "optB88-vdW": -2.11, "spread": "0.68 eV (27%)"}, "vibrations": "calculated", "log10_prefactor_per_second_at_250_C": 13.7, "notes_on_the_results": {"doubts": ["Its saddle is DFT's version of a proposed path's top, and wasn't joined to the reactants and the product, so a higher one may lie on the way.", "Its reaction energy is that of a lower form of the product, to which no way was calculated."]}}, "other_reactions": [{"equation": "Mo(CO)₆ → MoC₆O₆*, with new covalent bonds", "no_result": "DFT followed it, but its top, its product or its rate was unsound, so its values are left out. As calculated it wasn't clearly faster than those that are given, though it might be."}, {"equation": "Mo(CO)₆ → Mo(CO)₅* + CO* (one of its paths)", "doubts": ["Some of these results are doubtful; see the notes after them."], "r²SCAN+rVV10": {"reaction_energy_eV": -2.49}, "notes_on_the_results": {"doubts": ["Its saddle is very loose, or another motion's.", "Its reaction energy is that of a lower form of the product, to which no way was calculated."]}}]}, "Al₂O₃": "It isn't given here."}, "inhibitor_on_the_clean_surfaces": {"TiN(100)": {"cell": "1.16 nm², 104 atoms before the gas, 3×3 k-points and 510 eV", "whole_molecule": {"held_by": "1 bond between its N and the face's Ti", "shortest_distances_Å": {"its N to the face's Ti": 2.3}, "bader_charge_of_the_bound_molecule_e": -0.01, "binding_energy_eV": {"r²SCAN+rVV10": -1.34, "rev-vdW-DF2": -1.19, "optB88-vdW": -1.32, "spread": "0.15 eV (11%)"}, "vibrations": "calculated", "desorption": {"log10_prefactor_per_second_at_250_C": 17.9, "log10_rate_constant_per_second": {"r²SCAN+rVV10": [3.2, 6.0, 7.9], "rev-vdW-DF2": [5.0, 7.5, 9.2], "optB88-vdW": [6.2, 8.0]}}}, "fastest_reaction_by_r²SCAN+rVV10_at_250_C": {"equation": "BuNH₂ → C₄H₁₀N* + H*, by N–H scission, with the H going to the face's N", "doubts": ["Some of these results are doubtful; see the notes after them."], "sort": "scission of its N–H bond at the face's N", "lengths_at_its_top_Å": {"N–H, parting": 1.48, "H–N, forming": 1.18}, "bader_charge_of_the_gas's_atoms_at_its_end_e": -0.21, "reaction_energy_eV": {"r²SCAN+rVV10": -0.37, "rev-vdW-DF2": -0.17, "optB88-vdW": -0.3, "spread": "0.20 eV (54%)"}, "vibrations": "calculated", "log10_prefactor_per_second_at_250_C": 12.7, "notes_on_the_results": {"doubts": ["By r²SCAN+rVV10 at 250 °C its H could return within a second, so its rate holds only if that H is carried off."]}}, "other_reactions": [{"equation": "BuNH₂ → C₄H₁₀N* + H*, by C–H scission, with the H going to the face's N", "r²SCAN+rVV10": {"reaction_energy_eV": -0.07}, "notes_on_the_results": {"doubts": ["At 250 °C its product mostly falls back."]}}, {"equation": "BuNH₂ → C₄H₁₀N* + H*, by C–H scission, on the face's metal atoms", "r²SCAN+rVV10": {"reaction_energy_eV": -0.72}}]}, "Al₂O₃": {"whole_molecule": {"held_by": "1 bond between its N and the face's Al", "shortest_distances_Å": {"its N to the face's Al": 2.06}, "bader_charge_of_the_bound_molecule_e": 0.03, "binding_energy_eV": {"r²SCAN+rVV10": -1.68, "rev-vdW-DF2": -1.57, "optB88-vdW": -1.78, "HSE06-D3(BJ)": -1.69, "ωB97M-V": -1.73, "spread": "0.21 eV (12%)"}, "vibrations": "calculated", "desorption": {"log10_prefactor_per_second_at_250_C": 18.3, "log10_rate_constant_per_second": {"r²SCAN+rVV10": [0.0, 3.5, 5.9], "rev-vdW-DF2": [1.2, 4.5, 6.7], "optB88-vdW": [-1.3, 2.5, 5.0], "HSE06-D3(BJ)": [-0.1, 5.8], "ωB97M-V": [-0.7, 2.9, 5.4]}}}, "fastest_reaction_by_r²SCAN+rVV10_at_250_C": {"equation": "OH* + BuNH₂ → C₄H₁₀N* + H₂O", "sort": "condensation of its N–H with the face's O–H group", "lengths_at_its_top_Å": {"N–H, parting": 1.43, "H–O, forming": 1.13, "Al–N, forming": 1.92}, "reaction_energy_with_the_by_product_in_the_gas_eV": {"r²SCAN+rVV10": 0.5, "rev-vdW-DF2": 0.47, "optB88-vdW": 0.35, "HSE06-D3(BJ)": 0.39, "ωB97M-V": 0.41, "spread": "0.15 eV (30%)"}, "the_same_with_the_product_settled_to_a_lower_form_which_the_rates_do_not_use_eV": {"r²SCAN+rVV10": 0.32, "rev-vdW-DF2": 0.32, "optB88-vdW": 0.19, "HSE06-D3(BJ)": 0.21, "ωB97M-V": 0.23, "spread": "0.13 eV (41%)"}, "desorption_barrier_of_the_by_product_eV": {"r²SCAN+rVV10": 0.81, "rev-vdW-DF2": 0.76, "optB88-vdW": 0.77, "HSE06-D3(BJ)": 0.75, "ωB97M-V": 0.71, "spread": "0.10 eV (12%)"}, "vibrations": "calculated", "log10_prefactor_per_second_at_250_C": 12.9}, "other_reactions": [{"equation": "BuNH₂ → C₄H₁₀N* + H*, by N–H scission", "r²SCAN+rVV10": {"reaction_energy_eV": -0.3}, "notes_on_the_results": {"doubts": ["At 250 °C its product mostly falls back."]}}]}}, "inhibitor_layers": {"TiN(100)": {"form": "a layer of C₄H₁₀N from BuNH₂, held by N–Ti bonds (BuNH₂ → C₄H₁₀N* + ½ H₂)", "doubts": ["Some of these results are doubtful; see the notes after them."], "molecules_per_nm2": 5.6, "height_Å": 7.4, "bonds_to_the_face": {"N–Ti": {"for_each_molecule": 1.0, "mean_Å": 1.93}}, "share_of_the_face_hidden_from_above": 1.0, "widest_opening_from_above_Å": 0.0, "widest_opening_with_one_missing_Å": 2.0, "energy_of_adding_the_first_eV": {"r²SCAN+rVV10": -0.93, "rev-vdW-DF2": -0.72, "optB88-vdW": -0.91, "spread": "0.21 eV (23%)"}, "loss_by_heat": {"equation": "C₄H₁₀N* → C₄H₉N + H*", "note": "In r²SCAN+rVV10 its top is crossed far faster than this, and the rate is set by the escape of what leaves.", "reaction_energy_with_the_by_product_adsorbed_eV": {"r²SCAN+rVV10": 1.16, "rev-vdW-DF2": 1.04, "optB88-vdW": 1.07, "spread": "0.12 eV (10%)"}, "reaction_energy_with_the_by_product_in_the_gas_eV": {"r²SCAN+rVV10": 2.5, "rev-vdW-DF2": 2.2, "optB88-vdW": 2.46, "spread": "0.30 eV (12%)"}, "vibrations": "calculated", "log10_rate_per_molecule_per_second": {"r²SCAN+rVV10": [-8.7, 0.1], "rev-vdW-DF2": [-5.1, -0.6, 2.5], "optB88-vdW": [-8.2, -3.1, 0.4]}}, "loss_by_H₂": {"equation": "C₄H₁₀N* + H₂ → BuNH₂ + H* (one of its paths)", "reaction_energy_with_the_by_product_in_the_gas_eV": {"r²SCAN+rVV10": 1.28, "rev-vdW-DF2": 1.15, "optB88-vdW": 1.44, "spread": "0.29 eV (23%)"}, "vibrations": "calculated"}, "notes_on_the_results": {"doubts": ["The program warned of the cell with 11 molecules (density in vacuum)."]}}, "Al₂O₃": {"form": "a layer of C₄H₁₀N from BuNH₂, held by N–Al bonds, in place of some of the face's OH (BuNH₂ + OH* → C₄H₁₀N* + H₂O)", "doubts": ["Some of these results are doubtful; see the notes after them."], "molecules_in_the_cell": 4, "molecules_per_nm2": 3.6, "height_Å": 3.7, "bonds_to_the_face": {"N–Al": {"mean_Å": 2.03}}, "hydrogen_bonds": {"its N–H to the face's O": {"for_each_molecule": 0.8, "mean_Å": 2.04}}, "share_of_the_face_hidden_from_above": 0.91, "widest_opening_with_one_missing_Å": 3.9, "face's_protons_left_in_the_cell": {"O–H": 2}, "energy_of_adding_the_first_eV": {"r²SCAN+rVV10": 0.06, "rev-vdW-DF2": 0.01, "optB88-vdW": -0.12, "HSE06-D3(BJ)": -0.05, "ωB97M-V": -0.02, "spread": "0.18 eV"}, "loss_by_heat": {"equation": "BuNH₂* → BuNH₂", "doubts": ["Some of these results are doubtful; see the notes after them."], "reaction_energy_with_the_by_product_in_the_gas_eV": {"r²SCAN+rVV10": 1.09, "rev-vdW-DF2": 0.9, "optB88-vdW": 1.17, "HSE06-D3(BJ)": 1.1, "ωB97M-V": 1.15, "spread": "0.27 eV (25%)"}, "vibrations": "calculated", "log10_rate_per_molecule_per_second": {"r²SCAN+rVV10": [3.9, 6.2, 7.8], "rev-vdW-DF2": [6.1, 8.0, 9.3], "optB88-vdW": [5.8, 7.5], "HSE06-D3(BJ)": [4.1, 6.4, 8.0], "ωB97M-V": [3.3, 5.7, 7.4]}, "notes_on_the_results": {"doubts": ["Its energy rises all the way to its products, with no transition state.", "The layer is crowded, in that its weakest molecule gains 0.3 eV less than a lone one in r²SCAN+rVV10. Any one molecule's loss can relieve that, so a fast loss may only thin the layer."]}}, "notes_on_the_results": {"doubts": ["At 200 °C, with the inhibitor at 100 Pa and what it gives off at 0.1 Pa, this layer's free energy is about 0.3 eV a cell above that of a layer of 2 molecules, by r²SCAN+rVV10 and a lone molecule's thermal terms. So it would fill only with more of the inhibitor, or less of that gas.", "A proton moved as the first molecule relaxed, so that its energy is that of C₄H₁₁N, and not quite its equation's."]}}}, "precursor_on_a_full_layer": {"TiN(100)": {"note": "These take the layer as given, though r²SCAN+rVV10 doesn't show it to stay at 350 °C.", "cell": "1.78 nm², with 310 atoms in the slab and its layer, 2×2 k-points and a cutoff of 540 eV", "not_searched": ["The clean face's reaction Mo(CO)₆ → MoC₆O₆*, with new covalent bonds wasn't searched here."], "whole_molecule": {"held_by": "no bond or hydrogen bond, going by distances", "shortest_distances_Å": {"its O to an inhibitor's H": 2.55}, "height_of_its_Mo_above_the_undisturbed_layer's_highest_heavy_atom_Å": 4.1, "bader_charge_of_the_bound_molecule_e": -0.05, "binding_energy_eV": {"r²SCAN+rVV10": -0.32, "rev-vdW-DF2": -0.26, "optB88-vdW": -0.42, "spread": "0.16 eV (50%)"}, "vibrations": "estimated", "desorption": {"log10_rate_constant_per_second": {"r²SCAN+rVV10": ["at once", "at once", "at once"], "rev-vdW-DF2": ["at once", "at once", "at once"], "optB88-vdW": [12.7, "at once", "at once"]}}}}, "Al₂O₃": {"note": "These take the layer as given, though r²SCAN+rVV10 doesn't show it to stay at 150 or 250 or 350 °C.", "not_searched": ["No attack on the inhibitor was searched, since none of the usual sorts suits it and this precursor."], "whole_molecule": {"held_by": "no bond or hydrogen bond, going by distances", "shortest_distances_Å": {"its O to an inhibitor's H": 2.35}, "height_of_its_Mo_above_the_undisturbed_layer's_highest_heavy_atom_Å": -0.6, "bader_charge_of_the_bound_molecule_e": -0.05, "binding_energy_eV": {"r²SCAN+rVV10": -0.55, "rev-vdW-DF2": -0.3, "optB88-vdW": -0.66, "HSE06-D3(BJ)": -0.49, "ωB97M-V": -0.63, "spread": "0.36 eV (65%)"}, "vibrations": "estimated", "desorption": {"log10_prefactor_per_second_at_250_C": 16.4, "log10_rate_constant_per_second": {"r²SCAN+rVV10": [11.2, 12.3, 12.9], "rev-vdW-DF2": ["at once", "at once", "at once"], "optB88-vdW": [9.9, 11.2, 12.0], "HSE06-D3(BJ)": [11.9, 12.7, "at once"], "ωB97M-V": [10.3, 11.5, 12.3]}}}, "fastest_reaction_by_r²SCAN+rVV10_at_250_C": {"equation": "Mo(CO)₆ → Mo(CO)₅* + CO", "doubts": ["Some of these results are doubtful; see the notes after them."], "sort": "loss of its CO to the gas", "lengths_at_its_top_Å": {"Mo–C, parting": 2.91, "Mo–O, forming": 2.79}, "reaction_energy_with_the_by_product_in_the_gas_eV": {"r²SCAN+rVV10": 0.52, "rev-vdW-DF2": 0.71, "optB88-vdW": 0.4, "HSE06-D3(BJ)": 0.47, "ωB97M-V": 0.38, "spread": "0.33 eV (63%)"}, "desorption_barrier_of_the_by_product_eV": "The products lie under 0.1 eV higher apart than where the path ended, which may be a strained state.", "vibrations": "calculated and estimated", "log10_prefactor_per_second_at_250_C": 11.3, "notes_on_the_results": {"doubts": ["Its saddle wasn't followed down to the reactants and the products.", "Other bonds changed too, or an inhibitor was pushed up, and the energies include that."]}}}}, "precursor_on_a_layer_with_one_molecule_missing": {"Al₂O₃": {"note": "These take the layer as given, though r²SCAN+rVV10 doesn't show it to stay at 150 or 250 or 350 °C.", "not_searched": ["No attack on the inhibitor was searched, since none of the usual sorts suits it and this precursor."], "whole_molecule": {"held_by": "hydrogen bonding of its O to the face's H", "shortest_distances_Å": {"its O to the face's H": 2.16}, "height_of_its_Mo_above_the_undisturbed_layer's_highest_heavy_atom_Å": 0.1, "bader_charge_of_the_bound_molecule_e": -0.04, "binding_energy_eV": {"r²SCAN+rVV10": -0.67, "rev-vdW-DF2": -0.53, "optB88-vdW": -0.86, "HSE06-D3(BJ)": -0.7, "ωB97M-V": -0.74, "spread": "0.33 eV (49%)"}, "vibrations": "estimated", "desorption": {"log10_prefactor_per_second_at_250_C": 16.4, "log10_rate_constant_per_second": {"r²SCAN+rVV10": [9.8, 11.1, 11.9], "rev-vdW-DF2": [11.4, 12.4, 13.0], "optB88-vdW": [7.6, 9.3, 10.4], "HSE06-D3(BJ)": [9.4, 10.7, 11.6], "ωB97M-V": [9.0, 10.4, 11.4], "spread": [3.8, 3.1]}}}, "fastest_reaction_by_r²SCAN+rVV10_at_250_C": {"equation": "Mo(CO)₆ → Mo(CO)₅* + CO", "doubts": ["Some of these results are doubtful; see the notes after them."], "sort": "loss of its CO to the gas", "lengths_at_its_top_Å": {"Mo–C, parting": 2.89}, "reaction_energy_with_the_by_product_in_the_gas_eV": {"r²SCAN+rVV10": 0.51, "rev-vdW-DF2": 0.7, "optB88-vdW": 0.45, "HSE06-D3(BJ)": 0.47, "ωB97M-V": 0.41, "spread": "0.29 eV (57%)"}, "desorption_barrier_of_the_by_product_eV": {"r²SCAN+rVV10": 0.27, "rev-vdW-DF2": 0.22, "optB88-vdW": 0.34, "HSE06-D3(BJ)": 0.26, "ωB97M-V": 0.31, "spread": "0.12 eV (44%)"}, "vibrations": "calculated and estimated", "log10_prefactor_per_second_at_250_C": 12.4, "notes_on_the_results": {"doubts": ["Its saddle wasn't followed down to the reactants and the products."]}}}}, "run_times": {"about": "Measured hours of all the calculations that this pair draws on, most of which other records share. A card is a GPU.", "programs": ["dft", "dft", "PET-MAD-S 1.6.0", "simple-dftd3 1.7"], "r²SCAN+rVV10": {"core_hours": 3052.1}, "rev-vdW-DF2": {"core_hours": 240.43}, "optB88-vdW": {"core_hours": 200.62}, "HSE06-D3(BJ)": {"core_hours": 29.34, "card_hours": 0.07}, "ωB97M-V": {"core_hours": 76.57, "card_hours": 0.13}, "searches, and other runs": {"core_hours": 1090.73, "card_hours": 0.32}}}